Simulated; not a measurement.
{"fragment": "TaCl5", "formula": "TaCl5", "covered_by": "I*, 10 in the cell, or 6.5 a nm²", "face": "TaSi₂(10-12)", "about": "Part of a network of reactions for the thermal atomic layer deposition of TaSi2 on itself. The slab was cut from the crystal at rev-vdW-DF2's lattice (a = 4.800, c = 6.586 Å), and is 7.6 Å thick, with its lowest 52% of atoms held and Si outermost. In rev-vdW-DF2 it had the lowest surface energy of 24 endings of 6 low-index faces that aren't polar, each in its smallest cell, at chemical potentials midway between those of the film's equilibria with its two neighbouring solids. In rev-vdW-DF2's tests of this slab with Cl, CO and an adatom, a finer k-mesh than the energies' moved an energy of adsorption by up to 0.009 eV (0.6%), a wider cell (where the site was the same) by 0.01 eV (0.7%), and more held layers by 0.06 eV (3.8%), where the percentages are of those energies' mean size.", "method": "Plane-wave PAW DFT in our DFT code. rev-vdW-DF2 made the structures and vibrations, from starts that learned potentials proposed, and r²SCAN+rVV10, optB88-vdW and RPBE are single points on those structures. optB88-vdW is close kin to rev-vdW-DF2, so their agreement shows little. RPBE has no dispersion, so it binds large fragments too weakly, to the slab and to each other. A star marks what is adsorbed. Energies are electronic, with no zero-point energy unless they say so. PET-MAD ran with D3 dispersion. The slab is Ta27Si60, with its lowest 45 atoms held, in a cell of 1.53 nm² by 27.5 Å, with a dipole correction. Its k-mesh is 2×2 shifted for structures and 3×3 shifted for energies, which are extrapolated from a Gaussian smearing of 0.2 eV. Each energy had a search for lower electronic states. rev-vdW-DF2's also tested for a magnet, and the other methods have spin only where it found one. In a bond or a structure the slab's atoms are marked (s) and the layer's (l), and z is from the slab's highest atom under the layer alone. Atoms count as bonded within 1.22 times the sum of their covalent radii plus 0.1 Å, and hollows of different stacking aren't told apart. Wavenumbers are with the slab held still, so by the reduced mass the stretch of a bond to one of its atoms is too low, by up to about half where that atom is much the lighter. The layer is held still too, so the stretch of a heavy atom's bond to one of its light atoms can be several times too low. The layer's copies are spectators, and whatever the equation names is added to them. Every structure has that same count, which stay whole on the slab but are arranged anew, and its energy is taken against the layer alone, as its own search arranged it, which needn't be the lowest way. What is added can squeeze the spectators into the rest of a small cell, which can cost more than on a wide face at this coverage. Only a metal atom that is added, bare or in a complex, may bond to spectators, and not if one of its ligands is their like. Any other bond to one counts as another species, and so as another step. Whether such a layer would form, or last at a process's temperature, isn't tested here.", "the_layer_alone_in_rev-vdW-DF2": {"copies_by_their_bonds": {"I to 1 Si and 1 Ta": 5, "I to 1 Si": 4, "I to 1 Ta": 1}, "it_rebuilds_the_face": "It moves atoms of the slab by up to about 0.8 Å."}, "known_errors": ["Against 9 binding energies of H, O and small molecules on Ru, Rh and Ir, derived from measurements, the mean absolute error was 0.33 eV (29% of the mean size) in rev-vdW-DF2, 0.49 (43%) in r²SCAN+rVV10, 0.33 (29%) in optB88-vdW and 0.29 (25%) in RPBE. In rev-vdW-DF2, all of them were too strong. RPBE's error is mostly that of NH₃ and two alkanes, which it binds too weakly or not at all. In rev-vdW-DF2, 7 differences between them of over 0.2 eV (0.61 on average) were 25% off, and 100% had the right sign. So rev-vdW-DF2 missed our pass mark (0.2 eV and 25%, with differences under 50% off and 85% right in sign). Trends between faces are barely tested. No measured case had a halogen, a precursor or a large ligand, or was on Mo or a compound.", "In all 26 whole reactions that were checked against tabulated enthalpies (of metal halides, carbonyls and RuO₄), all four methods put the way from the gaseous precursor to the film too far uphill, by a mean 1.6 to 1.9 eV a molecule (47% to 57% of the mean size). Their spread doesn't show this error, and how it's shared among the steps is unknown.", "That check is of clean faces. Among spectators only two values were checked, water's binding among O on Ru and CO's barrier to burning among O on Rh (with 0.44 of a layer, against the measured 0.5), and the mean absolute error was 0.18 eV (20% of the mean size) in rev-vdW-DF2, 0.33 (37%) in r²SCAN+rVV10, 0.18 (21%) in optB88-vdW and 0.27 (30%) in RPBE. These are too few for a pass.", "A lower arrangement may exist. A fragment that is no step's reactant has seldom had such a start.", "Of 161 random states and tops on covered faces, a search twice as long from another seed found one lower by over 0.1 eV for 29 (18%), by 1.12 eV at most, and only a higher one for 25. It found one for 1 of the 2 that had none.", "In 14 random cases with no spin in the narrower cells, VASP's r²SCAN+rVV10 gave the saddles' heights over their two ends within 0.008 eV of this program's on average (1.0% of their mean size), and 0.04 eV at worst."], "search": "The learned potential PET-MAD relaxed 112 starts, and then 144 changes to the lowest. The starts brought the free molecule down onto the layer or into a hole in it, or took its poses from the clean face, so a lower form may lie behind a barrier. One more had DFT's state on the clean face, held while the spectators settled. Some were set aside, as two spectators came within bonding distance (34 starts); it broke up (2 starts); a spectator rose out of contact with the slab (2 starts); one of the slab's atoms left its site (1 start). Another learned potential relaxed the lowest again. DFT relaxed 7 of the proposed structures.", "reaction": "TaCl5(g) → TaCl5*", "its_energy_eV": {"covered": {"rev-vdW-DF2": -0.52, "r²SCAN+rVV10": -0.59, "optB88-vdW": -0.7, "RPBE": 0.43, "range": "1.13 eV, 202% of their mean size (0.18 eV without RPBE)", "signs": "differ, but only by RPBE's"}, "clean": {"rev-vdW-DF2": -1.81, "r²SCAN+rVV10": -1.86, "optB88-vdW": -1.66, "RPBE": -0.06}}, "rise_from_the_clean_face_eV": {"rev-vdW-DF2": 1.29, "r²SCAN+rVV10": 1.27, "optB88-vdW": 0.96, "RPBE": 0.49, "range": "0.80 eV, 80% of their mean size (0.33 eV without RPBE)", "signs": "agree"}, "in_rev-vdW-DF2": {"bonded": "it lies clear of the slab; Ta to a spectator's I", "bonded_on_the_clean_face": "Ta to 5 Si and 2 Ta; Cl to 1 Si (×2); Cl to 1 Ta (×2)", "bonds_to_the_slab_Å": "none, and the nearest contact is 4.74 Å", "own_bonds_Å": {"Ta1–Cl2": 2.26, "Ta1–Cl3": 2.34, "Ta1–Cl4": 2.34, "Ta1–Cl5": 2.33, "Ta1–Cl6": 2.32}, "bader_charge_e": -0.16, "bader_charges_e": {"Ta1": 2.39, "Cl2": -0.44, "Cl3": -0.54, "Cl4": -0.54, "Cl5": -0.52, "Cl6": -0.51}, "work_function_eV": {"the_layer_alone": 4.92, "with_it": 5.22}, "wavenumbers_cm-1": "10 24 29 33 58 62 77 126 127 131 146 150 190 307 341 345 366 393", "to_the_nearest_spectators_Å": ["Ta1–I(l) 3.30", "Cl4–I(l) 3.55", "Cl4–I(l) 3.78"], "structure_Å": "Ta1 0.00 0.00 5.24; Cl2 0.37 -0.49 7.41; Cl3 2.19 0.50 4.59; Cl4 0.28 -2.16 4.37; Cl5 -2.30 -0.35 5.15; Cl6 -0.40 2.28 5.45; I(l) -0.67 0.88 2.14; I(l) 2.62 -1.68 1.75; I(l) -2.02 -2.22 1.38"}, "notes": ["TaCl5* is bound differently on the clean face (Ta to 5 Si and 2 Ta; Cl to 1 Si (×2); Cl to 1 Ta (×2)), so the two faces' values are of unlike states."], "doubts": ["Some of these results are doubtful; see the notes after them."], "notes_on_the_results": {"doubts": ["TaCl5*, with the layer, moves an atom of the slab by about 0.85 Å, so it doesn't simply lie on the face as that was cut.", "In rev-vdW-DF2 4 of 7 starts of TaCl5* didn't stay as they were. The lowest of those bonded to a spectator, or changed or pushed off one, 0.00 eV above the given state."]}, "run_times": ["a search for a fragment's layers with the learned potential PET-MAD (103 atoms): 1,424 s on 16 vCPUs (AMD EPYC).", "anneals by molecular dynamics, and relaxations with a learned potential, and not DFT (97 atoms): 120 s on one shared H100.", "relaxations with a learned potential, and not DFT, 2 runs (97 to 103 atoms): 1 s each on one shared H100.", "rev-vdW-DF2 relaxation of a slab in our DFT code, 11 runs (97 to 103 atoms): 125 to 572 s each on 16 vCPUs (AMD EPYC).", "rev-vdW-DF2 single point on a slab in our DFT code, with a search for lower electronic states, 4 runs (97 to 103 atoms): 62 to 442 s each on 16 vCPUs (AMD EPYC).", "a search for a fragment's poses with the learned potential PET-MAD (93 atoms): 1,652 s on 16 vCPUs (AMD EPYC).", "a search for a fragment's poses among spectators with the learned potential PET-MAD (103 atoms): 730 s on 16 vCPUs (Intel Xeon).", "a search for spectators' places around a held fragment with the learned potential PET-MAD (103 atoms): 474 s on 16 vCPUs (Intel Xeon).", "r²SCAN+rVV10 single point on a slab in our DFT code, with a search for lower electronic states, 2 runs (97 to 103 atoms): 260 to 335 s each on 16 vCPUs (AMD EPYC).", "optB88-vdW single point on a slab in our DFT code, with a search for lower electronic states, 2 runs (97 to 103 atoms): 115 to 148 s each on 16 vCPUs (AMD EPYC, Intel Xeon).", "RPBE single point on a slab in our DFT code, with a search for lower electronic states, 2 runs (97 to 103 atoms): 93 to 199 s each on 16 vCPUs (AMD EPYC, Intel Xeon).", "rev-vdW-DF2 force constants of an adsorbate by finite differences in our DFT code (103 atoms): 821 s on 16 vCPUs (AMD EPYC)."]}